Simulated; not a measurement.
{"formula": "Cs3TlCl6", "space_group": "P2_1/c", "property": "spin–orbit splittings at the band edges", "method": {"name": "r²SCAN with spin–orbit coupling", "program": "dft", "known_error": "In our tests on 11 semiconductors with no atom heavier than tellurium, r²SCAN's split-off energies were typically 5% under the measured ones (in Carrier and Wei, arXiv:cond-mat/0403409), while its gaps are usually too narrow, and its spin splittings have had only one test against measurement (Sakano et al., arXiv:1205.3005)."}, "notes": ["The bands, and so the gap, were made self-consistent with spin–orbit coupling, with no atom moved.", "The crystal has an inversion, which with time reversal keeps every level twofold, so no band's spins are split.", "Coordinates of k are in the reciprocal axes of the conventional cell.", "The remaining notes are on the crystal's structure and ground state.", "The gap of a halide in r²SCAN+rVV10 is typically 25 to 35% too narrow, by our tests."], "structure": {"cell": {"a": 7.572, "b": 8.457, "c": 13.703, "beta": 124.04}, "sites": [["Cs", "2a", 0, 0, 0], ["Cs", "4e", 0.2872, 0.0798, 0.7539], ["Tl", "2d", 0.5, 0, 0.5], ["Cl", "4e", 0.1871, 0.0314, 0.2814], ["Cl", "4e", 0.2509, 0.6559, 0.0401], ["Cl", "4e", 0.4017, 0.2305, 0.053]], "relaxed_in": "r²SCAN+rVV10", "starting_structure": "a calculated one from the Alexandria database"}, "values": {"r²SCAN_gap_without_the_coupling_eV": 3.11, "r²SCAN_gap_with_the_coupling_eV": 3.1, "valence_top_at": "zone-boundary point k = (0, 0.5, 0.5)", "conduction_bottom_at": "Γ", "valence_spin_splitting_meV": 0, "valence_spin_splitting_coefficient_α_eV_Å": 0, "conduction_spin_splitting_meV": 0, "conduction_spin_splitting_coefficient_α_eV_Å": 0}, "ground_state": {"method": "r²SCAN+rVV10", "program": "dft", "energy_above_hull_meV_per_atom": 41, "magnetic_order": "none"}, "notes_on_the_results": {"notes": ["Without the coupling, neither edge is a threefold level that lies clear of the other bands, so no split-off energy is given.", "The remaining notes are on the crystal's structure and ground state.", "The crystal lies 41 meV per atom above another structure of this formula, one built by analogy with a form of Cs₃HoCl₆, in space group Pbcm."]}, "run_times": {"this_property": ["r²SCAN single point (20 atoms, 18 k-points): 23 s on 4 vCPUs (Intel Xeon).", "r²SCAN single point (20 atoms, 60 k-points): 22 s on 16 vCPUs (Intel Xeon).", "r²SCAN single point with band energies, 3 runs (20 atoms, 18 k-points): from 7 s (bands at 17 k-points) to 31 s (bands at 50 k-points) on 16 vCPUs, summing to 48 s.", "r²SCAN+SOC single point with band energies (20 atoms, 18 k-points, with a search for the band edges over many further k-points): 16 s on 16 vCPUs (AMD EPYC).", "Together these used 24 vCPU-minutes."]}}